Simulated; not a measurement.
{"step": "Al(N(CH3)2)(acac)* → Al(acac)* + N(CH3)2*", "abbreviations": {"acac": "acetylacetonate, C5H7O2"}, "face": "η₂-CuAl(001)", "about": "Part of a network of reactions for the thermal atomic layer deposition of CuAl on itself. The slab was cut from the crystal at rev-vdW-DF2's lattice (a = 12.064, b = 4.085, c = 6.914 Å), and is 11.3 Å thick, with its lowest 70% of atoms held and Al and Cu outermost. That cell is monoclinic, with β = 124.9°. In rev-vdW-DF2 it had the lowest surface energy of 43 endings of 6 low-index faces that aren't polar, each in its smallest cell, at chemical potentials midway between those of the film's equilibria with its two neighbouring solids. In rev-vdW-DF2's tests of this slab with Cl, CO and an adatom, a finer k-mesh than the energies' moved an energy of adsorption by up to 0.02 eV (1.6%), a wider cell (where the site was the same) by 0.01 eV (1.1%), and more held layers by 0.05 eV (3.6%), where the percentages are of those energies' mean size. The film is taken to be this form of the crystal, though it may grow in another, or be amorphous.", "method": "Plane-wave PAW DFT in our DFT code. rev-vdW-DF2 made the structures and vibrations, from starts that learned potentials proposed, and r²SCAN+rVV10, optB88-vdW and RPBE are single points on those structures. optB88-vdW is close kin to rev-vdW-DF2, so their agreement shows little, and RPBE has no dispersion, so it binds large fragments too weakly. A star marks what is adsorbed. Each fragment is alone in its cell on a clean face, where a film that grows is crowded and rough. Energies are electronic, with no zero-point energy unless they say so. The slab is Al72Cu66, with its lowest 96 atoms held, in a cell of 1.48 nm² by 30 Å, with a dipole correction. Its k-mesh is 2×2 shifted for structures and 3×3 shifted for energies, which are extrapolated from a Gaussian smearing of 0.2 eV. Each energy had a search for lower electronic states. rev-vdW-DF2's also tested for a magnet, and the other methods have spin only where it found one. Wavenumbers are with the slab held still, so by the reduced mass the stretch of a bond to one of its atoms is too low, by up to about half where that atom is much the lighter. Reactants and products are each at their lowest found, and apart, from runs that aren't among those timed here. Atoms count as bonded within 1.22 times the sum of their covalent radii plus 0.1 Å, and hollows of different stacking aren't told apart.", "search": "The learned potential PET-MAD began 18 scans and 40 guesses with the bonds half made, and refined the lowest, which it also tried at 24 other places. Another learned potential climbed from 32 copies of the lowest tops. DFT tried 3 of the lowest paths, and a lower one may exist. Moves between sites and conformers are taken to be faster than the step. One calculator jumped between all these structures, which is the likely cause of any warning on its trajectory's energy.", "known_errors": ["Against 15 barriers of small molecules on Ru, Rh, Ir and NiAl, derived from measurements (three are those of functionals that match molecular beams, one of them RPBE), the mean absolute error was 0.41 eV (46% of the mean size) in rev-vdW-DF2, 0.50 (55%) in r²SCAN+rVV10, 0.35 (39%) in optB88-vdW and 0.16 (18%) in RPBE. On average rev-vdW-DF2 put the 7 from the gas 0.56 eV (77%) too low, the 5 splittings on the surface 0.29 eV (31%) too low and the 3 recombinations 0.28 eV (22%) too high. In rev-vdW-DF2, 29 differences between them of over 0.2 eV (0.87 on average) were 58% off, and 86% had the right sign. So rev-vdW-DF2 missed our pass mark (0.2 eV and 25%, with differences under 50% off and 85% right in sign). RPBE met it. Trends between faces are barely tested. No measured case had a halogen, a precursor or a large ligand, or was on Mo or a silicide.", "In all 26 whole reactions that were checked against tabulated enthalpies (of metal halides, carbonyls and RuO₄), all four methods put the way from the gaseous precursor to the film too far uphill, by a mean 1.6 to 1.9 eV a molecule (47% to 57% of the mean size). Their spread doesn't show this error, and how it's shared among the steps is unknown.", "A random 162 steps were searched again on PET-MAD alone, about three times as hard and from another seed. In rev-vdW-DF2 its top was over 0.1 eV lower (about 14% of a typical barrier) in 24, and that much higher in 11. Only 10 of the lower ones were converged saddles that lead to the products, and those were at most 0.5 eV lower.", "As a test of the program alone, VASP made r²SCAN+rVV10 single points on the same structures for 1099 steps of smaller fragments without spin. Its barriers differed from our DFT code's by a mean 0.004 eV (0.6% of their mean size), and by at most 0.03."], "outcome": "The top is a saddle that was converged on DFT's forces, with a negative curvature along its mode. DFT relaxations from its two sides gave the structures before and after it. Those could stop at 0.05 eV/Å, so either may be a shelf and no true minimum.", "top_above_the_reactants_eV": {"rev-vdW-DF2": 1.13, "r²SCAN+rVV10": 1.48, "optB88-vdW": 1.07, "RPBE": 1.06, "range": "0.42 eV, 35% of their mean size (0.41 eV without RPBE)"}, "reaction_energy_eV": {"rev-vdW-DF2": 0.54, "r²SCAN+rVV10": 0.91, "optB88-vdW": 0.48, "RPBE": 0.44, "range": "0.47 eV, 79% of their mean size (0.43 eV without RPBE)", "signs": "agree"}, "rates": {"about": "By transition-state theory, at kT/h over the highest in free energy of the top and the two sides, with no tunnelling, diffusion or count of equivalent paths. Where two fragments meet, a constant is per site, and is to be multiplied by both coverages. The adsorbate's atoms vibrate harmonically on a rigid slab, with imaginary modes and those under 50 cm⁻¹ raised to that, which understates the entropy of what is loosely bound.", "°C": [200, 300, 400], "forward": {"rev-vdW-DF2_zero_point_change_to_the_top_eV": -0.08, "rev-vdW-DF2_prefactor_over_the_top_at_300_°C_per_s": "2.2e+13", "log10_rate_constant_per_s": {"rev-vdW-DF2": [2.1, 4.1, 5.5], "r²SCAN+rVV10": [-1.6, 1.1, 2.9], "optB88-vdW": [2.8, 4.7, 6.0], "RPBE": [2.8, 4.7, 6.1], "range": [4.4, 3.6, 3.2], "range_without_RPBE": [4.4, 3.6, 3.1]}}, "backward": {"rev-vdW-DF2_zero_point_change_to_the_top_eV": -0.03, "rev-vdW-DF2_prefactor_over_the_top_at_300_°C_per_s": "6.9e+12", "log10_rate_constant_per_s": {"rev-vdW-DF2": [6.8, 7.9, 8.7], "r²SCAN+rVV10": [7.1, 8.1, 8.8], "optB88-vdW": [6.9, 7.9, 8.7], "RPBE": [6.6, 7.7, 8.5], "range": [0.5, 0.4, 0.3], "range_without_RPBE": [0.3, 0.2, 0.1]}}}, "in_rev-vdW-DF2": {"apart": {"Al(N(CH3)2)(acac)*": "Al to 3 Al and 2 Cu; C to 1 Al; O to 1 Al (×2); N to 1 Al", "Al(acac)*": "Al to 1 Al and 1 Cu; O to 1 Al (×2); C to 1 Al", "N(CH3)2*": "N to 2 Al"}, "along_the_path": {"before": {"eV_against_the_top_on_the_structures_mesh": -1.15, "parting_Al1–N20_Å": 1.94, "bonded": "Al to 3 Al and 2 Cu; C to 1 Al; O to 1 Al (×2); N to 1 Al"}, "top": {"eV_against_the_top_on_the_structures_mesh": 0.0, "parting_Al1–N20_Å": 3.41, "bonded": "Al to 2 Al and 1 Cu; C to 1 Al; O to 1 Al (×2); N to 1 Al"}, "after": {"eV_against_the_top_on_the_structures_mesh": -0.05, "parting_Al1–N20_Å": 3.7, "bonded": "Al to 2 Al and 1 Cu; C to 1 Al; O to 1 Al (×2); N to 1 Al and 1 Cu"}}, "at_the_top": {"bonds_to_the_slab_Å": {"Al1–Cu(s)": [2.53], "Al1–Al(s)": [2.71, 3.14], "C6–Al(s)": [2.14], "O7–Al(s)": [1.86], "O15–Al(s)": [1.9], "N20–Al(s)": [1.88]}, "own_bonds_Å": {"C2–C6": 1.52, "Al1–O7": 1.87, "C6–O7": 1.48, "C6–C8": 1.48, "C8–C10": 1.35, "C10–C11": 1.49, "Al1–O15": 1.91, "C10–O15": 1.42, "C16–N20": 1.45, "N20–C21": 1.46}, "bader_charge_e": -2.03, "bader_charges_e": {"Al1": 1.31, "C2": 0.03, "C6": -0.09, "O7": -1.45, "C8": -0.04, "C10": 0.36, "C11": 0.04, "O15": -1.46, "C16": 0.34, "N20": -1.33, "C21": 0.34}, "work_function_eV": {"clean": 4.1, "with_it": 3.72}, "d_band_centre_of_the_bonded_atoms_when_clean_eV": -3.42, "largest_move_of_a_slab_atom_Å": 0.49, "wavenumbers_cm-1": "12 80 90 91 114 116 141 156 164 190 193 221 231 237 248 256 269 278 295 329 352 363 402 466 500 507 536 564 686 771 821 836 919 929 989 1008 1018 1029 1049 1063 1103 1135 1135 1161 1207 1274 1342 1362 1369 1389 1400 1409 1410 1413 1424 1429 1434 1440 1621 2829 2838 2878 2894 2899 2908 2916 2957 2958 2982 2990 3029 3058", "structure_Å": "Al1 0.00 0.00 1.98; C2 -0.40 3.87 2.89; H3 0.14 4.78 3.22; H4 -1.28 4.18 2.32; H5 -0.75 3.33 3.79; C6 0.51 3.00 2.03; O7 -0.29 1.81 1.63; C8 1.71 2.55 2.77; H9 2.15 3.30 3.43; C10 2.34 1.36 2.73; C11 3.52 0.96 3.55; H12 3.88 1.81 4.15; H13 3.26 0.13 4.23; H14 4.35 0.60 2.91; O15 1.88 0.29 1.90; C16 1.91 -3.74 2.62; H17 2.34 -2.93 3.25; H18 2.66 -3.99 1.85; H19 1.78 -4.63 3.26; N20 0.66 -3.35 2.01; C21 -0.39 -3.29 3.02; H22 -0.17 -2.52 3.80; H23 -0.49 -4.27 3.52; H24 -1.35 -3.02 2.57; Al(s) 0.51 -2.60 0.29; Al(s) -0.91 1.50 -0.09; Cu(s) -1.49 -0.99 0.18; Al(s) 1.21 4.04 0.30; Al(s) 2.63 0.36 0.16"}}, "notes": ["Whatever has over nine atoms other than H is in a wider cell than the rest. Each energy is taken against its own cell's clean slab."], "doubts": ["Some of these results are doubtful; see the notes after them."], "notes_on_the_results": {"doubts": ["On a rigid slab the saddle has no imaginary mode, so its lowest one is left out of the rates."]}, "run_times": ["a search for a fragment's poses with the learned potential PET-MAD (162 atoms): 1,475 s on 16 vCPUs (AMD EPYC).", "a search for a step's saddles with the learned potential PET-MAD (162 atoms): 1,971 s on 16 vCPUs (AMD EPYC).", "rev-vdW-DF2 search for a saddle and its ends in our DFT code, with the learned potential PET-MAD choosing the steps, 2 runs (162 atoms): 1,391 to 1,527 s each on 16 vCPUs (AMD EPYC, Intel Xeon).", "rev-vdW-DF2 relaxation of a slab in our DFT code (138 atoms): 83 s on 16 vCPUs (AMD EPYC).", "rev-vdW-DF2 single point on a slab in our DFT code, with a search for lower electronic states, 3 runs (138 to 162 atoms): 58 to 892 s each on 16 vCPUs (AMD EPYC, Intel Xeon).", "r²SCAN+rVV10 single point on a slab in our DFT code, with a search for lower electronic states, 2 runs (138 to 162 atoms): 311 to 486 s each on 16 vCPUs (AMD EPYC).", "optB88-vdW single point on a slab in our DFT code, with a search for lower electronic states, 2 runs (138 to 162 atoms): 238 to 318 s each on 16 vCPUs (Intel Xeon).", "RPBE single point on a slab in our DFT code, with a search for lower electronic states, 2 runs (138 to 162 atoms): 166 to 235 s each on 16 vCPUs (Intel Xeon).", "searches for saddles and their ends with a learned potential, and not DFT (162 atoms): 48 s on one shared H100.", "rev-vdW-DF2 force constants of an adsorbate by finite differences in our DFT code, 4 runs (162 atoms): 1,076 to 3,767 s each on 16 vCPUs (AMD EPYC, Intel Xeon)."]}